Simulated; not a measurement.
{"formula": "PbTiSiO5", "space_group": "C2/c", "property": "relaxed structure and formation energy", "method": {"name": "r²SCAN", "program": "dft", "known_error": "On oxides and halides in our tests, it missed measured formation enthalpies by 0.07 eV per atom and volumes by 1% on average. Its competing phases and elements may have used any of our builds. Put on one zero, their energies agreed within 0.13 meV per atom in nine of ten, but about one magnetic run in fifty ended in another state."}, "notes": ["A learned potential took the relaxation's first steps, and DFT finished it. No distortion of lower symmetry was looked for, except any that an order of spins or orbitals brings, so the crystal may be unstable against one.", "The values with spin–orbit coupling rest on a further run, with no atom moved. All the others leave it out. In our tests on four compounds of Pb, formation energies lay 0.12 eV per atom below measured enthalpies on average without the coupling, and 0.03 below with it.", "The hull is built from a list of measured and predicted phases of these elements, in the same method. Most of those were relaxed by a learned potential and then loosely by DFT, which in a few left the potential's cell as it was.", "In our tests the cohesive energies of 22 transition metals missed by 0.4 eV per atom on average, and a compound carries its elements' errors in proportion.", "Without spin–orbit coupling, which lowers free atoms of Tl, Pb, Bi and Po, the cohesive energy is too high.", "A label such as O1 counts that element's sites, in the structure's order.", "The formation energy is relative to fcc Pb, ω-Ti (lower in r²SCAN than its usual form), diamond Si and O₂ molecules.", "Our list of phases has no other structure of this formula, so none was compared.", "The gap in r²SCAN is typically 20 to 30% too narrow, by our tests."], "values": {"formation_energy_eV_per_atom": -2.711, "energy_above_hull_meV_per_atom": 20, "cohesive_energy_eV_per_atom": 6.01, "band_gap_eV": 2.3, "gap_is_direct": false, "least_direct_gap_eV": 2.35, "density_g_per_cm3": 6.06, "volume_Å3_per_atom": 12.43, "magnetic_order": "none", "formation_energy_with_spin_orbit_eV_per_atom": -2.667, "band_gap_with_spin_orbit_eV": 2.28, "least_direct_gap_with_spin_orbit_eV": 2.33, "dimensions_of_bonding": 3, "is_polar": false, "nearest_neighbours_Å": {"Si–O": 1.64, "Ti–O": 1.88, "Pb–O": 2.38}, "neighbours": {"Pb": "7 O at 2.38 to 2.65 Å", "Ti": "6 O (2 at 1.88, 2 at 2.02 and 2 at 2.03 Å) [TiO₆ octahedron, angles 85 to 95°]", "Si": "4 O (2 at 1.64 and 2 at 1.65 Å) [SiO₄ tetrahedron]", "O1": "2 Ti at 1.88 Å (146° apart) and 1 Pb at 2.38 Å", "O2": "1 Si at 1.65 Å, 1 Ti at 2.03 Å (Si–O–Ti 131°) and 2 Pb at 2.56 and 2.65 Å", "O3": "1 Si at 1.64 Å, 1 Ti at 2.02 Å (Si–O–Ti 150°) and 1 Pb at 2.60 Å"}, "shortest_distances_of_other_pairs_Å": {"Pb–Si": 3.22, "Ti–Si": 3.35, "Pb–Ti": 3.43, "Ti–Ti": 3.59, "Si–Si": 3.96}, "lowest_mixture_of_other_formulas": [{"formula": "PbTi3O7", "space_group": "P2_1/m", "share_of_atoms": 0.458, "formation_energy_eV_per_atom": -2.979, "structure_is_from": "the Materials Project"}, {"formula": "PbSiO3", "space_group": "P2/c", "share_of_atoms": 0.417, "formation_energy_eV_per_atom": -2.371, "structure_is_from": "the Materials Project"}, {"formula": "SiO2", "space_group": "P3_221", "share_of_atoms": 0.125, "formation_energy_eV_per_atom": -3.021, "structure_is_from": "the Materials Project"}], "energy_above_that_mixture_meV_per_atom": 20}, "structure": {"cell": {"a": 6.776, "b": 8.976, "c": 7.178, "beta": 114.37}, "sites": [["Pb", "4e", 0, 0.326, 0.25], ["Ti", "4a", 0, 0, 0], ["Si", "4e", 0, 0.685, 0.25], ["O", "4e", 0, 0.0608, 0.25], ["O", "8f", 0.0889, 0.2082, 0.6137], ["O", "8f", 0.194, 0.4237, 0.9019]], "relaxed_in": "r²SCAN", "before_relaxation": {"source": "a calculated one from the Alexandria database", "space_group": "C2/c", "cell": {"a": 6.86, "b": 9.052, "c": 7.268, "beta": 114.56}, "sites": [["Pb", "4e", 0, 0.3255, 0.25], ["Ti", "4a", 0, 0, 0], ["Si", "4e", 0, 0.684, 0.25], ["O", "4e", 0, 0.0592, 0.25], ["O", "8f", 0.0874, 0.2093, 0.6128], ["O", "8f", 0.1941, 0.4255, 0.9]]}}, "notes_on_the_results": {"notes": ["Through its 7 O, Pb shares edges with 2 Pb, 4 Ti and 1 Si, and corners with 4 Si. Through its 6 O, Ti shares edges with 4 Pb, and corners with 2 Ti (Ti–O–Ti 146°) and 4 Si. Through its 4 O, Si shares an edge with 1 Pb, and corners with 4 Pb and 4 Ti.", "No moments survive from a start with parallel spins.", "The band gap is indirect, from Γ to the zone-boundary point k = (0.5, 0.5, 0). The least direct gap lies at Γ. Here k is in the reciprocal axes of the conventional cell."]}, "run_times": {"relaxation_and_ground_state": ["The learned potential PET-MAD, first guess at the structure, which DFT may not use (16 atoms): 8 s on 4 vCPUs (AMD EPYC).", "r²SCAN single point, 2 runs (16 atoms): 18 s (36 k-points) and 27 s (48 k-points, spin-polarised) on 4 vCPUs (Intel Xeon).", "r²SCAN single point (16 atoms, 245 k-points): 8 s on 16 vCPUs (Intel Xeon).", "r²SCAN relaxation (16 atoms, 48 k-points, 5 steps): 9 s on 16 vCPUs (Intel Xeon).", "r²SCAN single point with band energies (16 atoms, 48 k-points, bands at 108 k-points): 10 s on 16 vCPUs (Intel Xeon).", "r²SCAN single point with band energies (16 atoms, 48 k-points, bands at 13 k-points): 20 s on 4 vCPUs (Intel Xeon).", "r²SCAN+SOC single point with band energies (16 atoms, 36 k-points, bands at 11 k-points): 13 s on 16 vCPUs (Intel Xeon).", "Together these used 16 vCPU-minutes."]}}